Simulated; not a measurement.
{"film": "amorphous InGaZnO₄ (cooled at 270 K/ps)", "defect": "an oxygen vacancy", "method": "Plane-wave PAW DFT in VASP 6.6.1, with the potentials In_d, Ga_d_GW, Zn, O and H, at 450 eV, in a periodic amorphous cell of about 72 metal atoms, made self-consistent at the one k-point (¼, ¼, ¼). Each run begins with a rough one in PBEsol, which in a charged cell gives a BRMIX warning, as it starts from neutral atoms. Every run is a single point at a structure that r²SCAN relaxed in our DFT code, in a cell that a learned potential had quenched. A defect's structure is a minimum from a search about one site. It needn't be the lowest there, nor its charge the stable one. The cell has one defect for about 100 O, and a uniform background cancels any charge. Its O are matched to the perfect film's by the least movement, which also names any vacant site, and a distance from the defect is from the nearest of that site and its H. The O K edge is the absorption of X-rays by one O's 1s electron, in the dipole approximation, as the mean of three polarisations. The cell is made self-consistent, without spin, with a whole 1s electron or half of one taken from that O and from the cell, in the meta-GGA r²SCAN or LAK. With that density held, the empty levels are found at four special k-points. A line's energy is its level, plus the cost in total energy of the whole hole in the same functional, plus one constant for each method, which puts crystalline ZnO's highest peak at 537.6 eV, the median of seven published spectra, which span 1.1 eV. Lines are Gaussians, 1 eV wide at half height, and there are no vibrations or excitations of a second electron. Everything is for 528 to 548 eV. The edge is where the cross-section first reaches 0.25 Mb, the mean energy is weighted by it, and a peak is a maximum that stands out by 3% of the highest. An initial-state shift is the depth of r²SCAN's 1s level with no hole, less the mean in the perfect cell. For that, the levels of the half of the atoms that lie furthest from the defect are aligned with the perfect cell's. The O is the hydroxyl's, or at a vacancy the one within 4 Å whose level the vacancy changes most, up or down. It's compared with the O at the same site of the perfect film. A film's spectrum would be the mean over all its O. In, Ga and Zn count as bonded to O within 2.65, 2.35 and 2.5 Å, and to H within 2.45, 2.2 and 2.25, and H to O within 1.3.", "film's_making": "The film is modelled by 8 cubic, periodic and stoichiometric cells of 168 atoms, with no surface and no hydrogen of their own. A learned potential cooled each from a melt, at 270 K/ps from 1,900 to 700 K, at no pressure. r²SCAN relaxed the cells to zero pressure, though a cube keeps a shear stress of about 1 GPa, and aged them: it put a vacancy (neutral, and +2) or a proton at each O, or a hydride beside each metal atom, relaxed, undid that and relaxed again, and kept any form that was over 0.04 eV lower with no O–O or metal–metal bond. A wider search can still find lower ones. A sputtered or ALD film isn't made so, and its structure may differ.", "known_errors": "At three sites in r²SCAN with a whole hole, a 3×3×3 mesh in place of the four k-points changed the cross-section by 1% on average, and moved the edge and peaks by at most 0.1 eV, though a faint peak can come or go. No larger cell was tried, and no second code has repeated a spectrum.", "lab_check": "Six measured peaks of crystalline β-Ga₂O₃, In₂O₃ and Mg(OH)₂ were compared with our nearest ones. On the scale that we had fixed beforehand, from the highest peaks of ZnO and MgO, r²SCAN's with a whole hole were 1.0 eV off on average, or 30% of the peaks' spacing, which misses our bar of 15%. That matched different peaks of MgO, so after seeing the spectra we set the scale here on ZnO alone. On it the miss is 0.5 eV (15%) with a whole hole in either functional, which is no fresh test. Half a hole does as well on the oxides, but gives no separate first peak in the hydroxide. The heights weren't checked, and we found no measured spectrum of a film like these or of a defect.", "series": "O K edges: oxygen vacancies in amorphous InGaZnO₄ (cooled at 270 K/ps)", "cell": {"name": "cell 6, site 118", "atoms_with_no_defect": "In24 Ga24 Zn24 O96", "side_Å": 12.91, "film's_density_g/cm³": 5.75}, "charge": "0", "metals_about_the_vacant_site_in_the_perfect_film": "In2Ga", "atoms_within_4_Å_of_the_defect_or_described_below,_by_their_numbers_in_this_cell,_xyz_in_Å": "the vacant site: 0.00 0.00 0.00; Ga 27: 0.98 -0.30 0.35; In 19: -1.23 -1.31 -0.95; O 126: 1.43 1.51 0.67; O 82: 2.10 -0.61 -1.21; O 163: -1.71 2.38 -0.35; In 17: 0.32 2.99 -0.23; O 90: 2.52 -0.78 1.47; O 146: 0.49 2.16 -2.21; O 92: -0.81 -3.03 0.22; O 159: -2.89 -1.09 0.73; Zn 61: 2.23 1.20 -1.99; O 122: -2.70 0.02 -1.89; In 3: -1.74 1.82 -2.52; Zn 66: 1.52 -1.82 -2.72; O 112: -0.38 -1.98 -3.02; O 106: 0.75 -0.73 3.58; Zn 70: 3.43 -1.57 -0.13; O 144: -2.34 1.35 2.66; Ga 31: -3.02 -0.32 2.47; Zn 63: -3.12 2.11 1.07; In 1: 3.35 1.46 1.52", "about_this_form": ["The film doesn't go back once this defect is undone, so its changes include a lasting rearrangement."], "O": "atom 106", "is": "the most changed O within 4 Å", "neighbours_(and_how_many_O_each_metal_has)": "In at 2.05 Å (5 O), In at 2.08 Å (6 O), In at 2.12 Å (6 O)", "from_the_defect_Å": 3.73, "in_the_perfect_film": "Ga at 1.91 Å (4 O), In at 2.17 Å (6 O), In at 2.20 Å (5 O), In at 2.27 Å (6 O)", "moved_from_there_Å": 0.28, "initial-state_shift_in_r²SCAN_eV": -0.5, "of_which_the_change_from_the_perfect_film_eV": -1.13, "absorption_in_the_perfect_film": {"cross-section_in_Mb_at_every_0.5_eV_from_528_eV": {"r²SCAN, whole hole": "0.00 0.00 0.00 0.00 0.00 0.00 0.01 0.06 0.24 0.54 0.93 1.33 1.39 0.97 0.55 0.46 0.52 0.55 0.55 0.52 0.59 0.82 0.83 0.66 0.63 0.69 0.71 0.61 0.46 0.35 0.31 0.30 0.31 0.31 0.31 0.34 0.34 0.34 0.36 0.35 0.35", "r²SCAN, half a hole": "0.00 0.00 0.00 0.00 0.00 0.01 0.04 0.14 0.29 0.49 0.77 1.23 1.55 1.19 0.72 0.67 0.68 0.62 0.59 0.58 0.73 0.90 0.85 0.77 0.83 0.92 0.93 0.79 0.59 0.46 0.41 0.38 0.35 0.35 0.39 0.41 0.40 0.41 0.39 0.38 0.38", "LAK, whole hole": "0.00 0.00 0.00 0.00 0.00 0.00 0.02 0.08 0.28 0.60 0.98 1.32 1.28 0.87 0.52 0.47 0.52 0.54 0.53 0.48 0.57 0.79 0.78 0.61 0.58 0.66 0.69 0.59 0.44 0.35 0.31 0.31 0.32 0.32 0.32 0.35 0.35 0.35 0.35 0.34 0.34"}, "peaks_in_eV_(and_Mb)": {"r²SCAN, whole hole": "533.8 (1.44), 536.7 (0.56), 538.7 (0.87), 540.8 (0.72)", "r²SCAN, half a hole": "534.0 (1.55), 538.6 (0.91), 540.8 (0.94)", "LAK, whole hole": "533.7 (1.36), 536.7 (0.54), 538.7 (0.83), 540.9 (0.69)"}, "edge_eV": {"r²SCAN, whole hole": 532.02, "r²SCAN, half a hole": 531.87, "LAK, whole hole": 531.94}, "mean_energy_eV": {"r²SCAN, whole hole": 538.47, "r²SCAN, half a hole": 538.66, "LAK, whole hole": 538.46}}, "absorption_with_the_defect": {"cross-section_in_Mb_at_every_0.5_eV_from_528_eV": {"r²SCAN, whole hole": "0.00 0.00 0.00 0.00 0.03 0.10 0.23 0.46 0.75 0.99 0.91 0.66 0.62 0.63 0.51 0.41 0.41 0.41 0.41 0.53 0.74 0.78 0.67 0.66 0.71 0.65 0.56 0.48 0.45 0.46 0.43 0.37 0.36 0.35 0.36 0.38 0.36 0.33 0.35 0.37 0.38", "r²SCAN, half a hole": "0.00 0.00 0.00 0.02 0.07 0.15 0.28 0.47 0.74 1.04 1.01 0.80 0.78 0.75 0.59 0.53 0.50 0.45 0.48 0.62 0.78 0.76 0.76 0.85 0.88 0.83 0.72 0.61 0.58 0.54 0.48 0.47 0.44 0.43 0.45 0.42 0.37 0.38 0.41 0.41 0.43", "LAK, whole hole": "0.00 0.00 0.00 0.01 0.04 0.11 0.26 0.50 0.78 0.95 0.82 0.66 0.65 0.58 0.46 0.41 0.42 0.41 0.40 0.53 0.72 0.73 0.63 0.63 0.66 0.60 0.52 0.48 0.46 0.46 0.42 0.38 0.37 0.35 0.37 0.38 0.35 0.33 0.35 0.37 0.38"}, "peaks_in_eV_(and_Mb)": {"r²SCAN, whole hole": "532.6 (1.01), 534.3 (0.64), 538.3 (0.79), 540.0 (0.71), 545.5 (0.38)", "r²SCAN, half a hole": "532.7 (1.07), 538.2 (0.79), 539.9 (0.88)", "LAK, whole hole": "532.5 (0.95), 538.2 (0.76), 539.9 (0.66), 545.4 (0.38)"}, "edge_eV": {"r²SCAN, whole hole": 531.06, "r²SCAN, half a hole": 530.9, "LAK, whole hole": 530.98}, "mean_energy_eV": {"r²SCAN, whole hole": 538.47, "r²SCAN, half a hole": 538.53, "LAK, whole hole": 538.44}}, "change_from_the_perfect_film_eV": {"edge": {"r²SCAN, whole hole": -0.96, "r²SCAN, half a hole": -0.97, "LAK, whole hole": -0.96}, "mean energy": {"r²SCAN, whole hole": 0.0, "r²SCAN, half a hole": -0.13, "LAK, whole hole": -0.02}}, "run_times": ["r²SCAN ground state, with core levels and field gradients, in VASP, 2 runs (167 to 168 atoms): 670 to 844 s each on 16 vCPUs (AMD EPYC, Intel Xeon).", "r²SCAN single point with a core hole, and its absorption at that density, in VASP, 2 runs (167 to 168 atoms): 2,015 to 2,544 s each on 16 vCPUs (Intel Xeon).", "r²SCAN single point with half a core hole, and its absorption at that density, in VASP, 2 runs (167 to 168 atoms): 1,626 to 2,078 s each on 16 vCPUs (AMD EPYC, Intel Xeon).", "LAK single point with a core hole, and its absorption at that density, in VASP, 2 runs (167 to 168 atoms): 2,380 to 2,468 s each on 16 vCPUs (AMD EPYC, Intel Xeon).", "LAK ground state, with core levels and field gradients, in VASP, 2 runs (167 to 168 atoms): 645 to 1,143 s each on 16 vCPUs (AMD EPYC, Intel Xeon)."]}